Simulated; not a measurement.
{"formula": "Cu3(AsO4)2", "space_group": "P-1", "property": "orbital make-up of the electronic states", "method": {"name": "r²SCAN, with Löwdin's projections of the states", "program": "our DFT code", "known_error": "In our tests on 61 crystals, our DFT code and VASP agreed within 0.05 eV on a centre and 1 point on a share nine times in ten, but another choice of orbitals often changes a share by 10 to 60% of itself, and typically moves a centre by 0.1 eV, or by 0.3 for an early metal's d and 0.7 for a metal's p."}, "notes": ["Our DFT code projects the states on free atoms' orbitals, made orthogonal by Löwdin's method, and our own script averages over energy, so counts and shares are approximate.", "A shell's centre is the mean energy of the middle 80% of its filled states, over all its element's atoms, and its marks are the means around their 10% and 90% points. Its count includes its share of the bonds, so a formally empty shell has one too.", "What a shell has below the lowest energy that is counted, as in the 2s bands of N, O and F, is left out, so its count can be short.", "Energies are from the valence-band top, and states are counted down to −12 eV, or −17 for As 4s. A shell may have gaps between its marks, so its centre is a mean and needn't be a level. Weight in a distant band can pull a mark far out, and the centre too.", "The shares of the highest filled and the lowest empty state are means over any states that are degenerate with them. Those within 0.3 eV can differ, since a flatter band nearby can outweigh that state.", "The rest of the states lies in shells that aren't named, such as most elements' outer s, or in no orbital, as between the atoms. Most metals' empty p shells aren't projected on, so their neighbours' counts and shares take in part of that weight.", "The remaining notes are on the crystal's structure and ground state.", "r²SCAN can choose the wrong magnetic order, or give one to a crystal that really has none."], "caution": "The crystal's structure or ground state is in some doubt; see the notes after the results.", "structure": {"cell": {"a": 5.039, "b": 5.499, "c": 6.345, "alpha": 71.34, "beta": 86.72, "gamma": 68.28}, "sites": [["Cu", "1a", 0, 0, 0], ["Cu", "2i", 0.2623, 0.1998, 0.3286], ["As", "2i", 0.3616, 0.346, 0.7824], ["O", "2i", 0.1424, 0.6636, 0.6394], ["O", "2i", 0.2159, 0.2126, 0.0234], ["O", "2i", 0.315, 0.6551, 0.1609], ["O", "2i", 0.3791, 0.1234, 0.6376]], "relaxed_in": "r²SCAN", "starting_structure": "a calculated one from the Materials Project"}, "values": {"filled_shells": {"Cu 3d": {"electrons_per_atom": 9.2, "centre_eV": -1.92, "lower_mark_eV": -4.5, "upper_mark_eV": -0.6}, "As 4s": {"electrons_per_atom": 0.5, "centre_eV": -9.46, "lower_mark_eV": -9.8, "upper_mark_eV": -6.3}, "As 4p": {"electrons_per_atom": 1.2, "centre_eV": -5.6, "lower_mark_eV": -6.8, "upper_mark_eV": -2.3}, "O 2p": {"electrons_per_atom": 5.0, "centre_eV": -3.51, "lower_mark_eV": -7.0, "upper_mark_eV": -0.9}}, "shares_within_0.3_eV_of_the_valence_band_top_percent": {"O 2p": 50, "Cu 3d": 45, "As 4p": 1, "the rest": 4}, "shares_within_0.3_eV_of_the_conduction_band_bottom_percent": {"Cu 3d": 65, "O 2p": 27, "As 4p": 1, "As 4s": 1, "the rest": 6}, "shares_of_the_highest_filled_state_percent": {"O 2p": 52, "Cu 3d": 44, "As 4p": 1, "the rest": 4}, "shares_of_the_lowest_empty_state_percent": {"Cu 3d": 68, "O 2p": 23, "As 4p": 2, "As 4s": 1, "the rest": 6}}, "ground_state": {"method": "r²SCAN", "program": "our DFT code", "energy_above_hull_meV_per_atom": 0, "magnetic_order": "antiferromagnetic"}, "notes_on_the_results": {"notes": ["The remaining notes are on the crystal's structure and ground state.", "Without a U, the gap in r²SCAN of a compound with moments on an open d shell can be several times too narrow."]}, "run_times": {"this_property": ["Our DFT code, r²SCAN single point with density of states (26 atoms, 75 k-points, 700-point k-mesh for the density of states, spin-polarised): 2.3 min on 16 vCPUs (AMD EPYC)."]}}